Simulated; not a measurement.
{"formula": "Y2GeNbN5", "space_group": "Cmc2_1", "property": "band gap", "method": {"name": "HSE06, without phonons or spin–orbit coupling, but for the values that name the coupling", "program": "dft", "known_error": "In our tests on 150 semiconductors to which it gave 1 to 4 eV, HSE06 missed the measured gap by 0.3 eV on average, and was up to about 1 eV too narrow in ionic ones."}, "notes": ["HSE06's band edges were sought on its k-mesh, at points where the ground state's bands lie at or near their edges, and where its own levels pointed to a narrower gap. So a place that symmetry doesn't fix is usually taken from those bands, and is only rough.", "Coordinates of k are in the reciprocal axes of the conventional cell."], "values": {"band_gap_eV": 1.09, "gap_type": "indirect", "valence_top_at": "Γ", "conduction_bottom_at": "zone-boundary point k = (0, 1, 0)", "least_direct_gap_eV": 1.37, "least_direct_gap_at": "near k = (0, 0.4, 0)", "band_gap_with_spin_orbit_eV": 1.09}, "structure": {"cell": {"a": 3.164, "b": 13.64, "c": 10.087}, "sites": [["Y", "4a", 0, 0.1174, 0], ["Y", "4a", 0, 0.1293, 0.4321], ["Ge", "4a", 0, 0.491, 0.2377], ["Nb", "4a", 0, 0.2259, 0.7073], ["N", "4a", 0, 0.057, 0.6644], ["N", "4a", 0, 0.2855, 0.0688], ["N", "4a", 0, 0.2965, 0.3428], ["N", "4a", 0, 0.3704, 0.7026], ["N", "4a", 0, 0.4995, 0.4202]], "relaxed_in": "r²SCAN", "starting_structure": "a calculated one from the Alexandria database"}, "ground_state": {"method": "r²SCAN", "program": "dft", "energy_above_hull_meV_per_atom": 4, "band_gap_eV": 0.59, "magnetic_order": "none"}, "notes_on_the_results": {"notes": ["Spin–orbit coupling doesn't change the gap in r²SCAN on this structure, and so is taken not to change HSE06's."]}, "run_times": {"this_property": ["HSE06 single point with band energies (18 atoms, 80 k-points, bands at 1 k-point): 56 s on 16 vCPUs (AMD EPYC).", "HSE06 single point (18 atoms, 80 k-points): 94 s on 16 vCPUs (AMD EPYC).", "r²SCAN+SOC single point with band energies (18 atoms, 80 k-points, with a search for the band edges over many further k-points): 62 s on 16 vCPUs (AMD EPYC).", "Together these used 57 vCPU-minutes.", "Of these, the runs added for a study of the band edges with spin–orbit coupling (methods run: r²SCAN+SOC) used 17 vCPU-minutes.", "A calculation may also rest on runs that weren't added for it."]}}